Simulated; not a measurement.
{"formula": "YCu4Au", "space_group": "F-43m", "property": "optical response and colour of a metal", "method": {"name": "r²SCAN", "program": "dft", "known_error": "In our tests on 21 metals, its reflectance near 633 nm missed the measured one by 4 percentage points in the median, but by 19 to 28 in copper, TiN and AuAl₂, and in an earlier test by 38 in VN."}, "notes": ["The spectrum is that of independent particles, without local fields or spin–orbit coupling. The free electrons' damping isn't calculated, but taken as 0.1 eV. The transitions between bands are smeared by 0.1 eV, and their lifetimes, which would smooth peaks and dips, are left out.", "A reflectance is a flat surface's at normal incidence, and the colour is that of its mirror reflection in daylight. They and ε are means over polarisations. The film is free-standing and has that mean ε, and the sunlight is AM1.5G. The sphere is far smaller than the wavelength, and a value for a range is a mean over photon energy. The dip is the lowest clear local minimum from 390 to 750 nm, and its place is only rough.", "r²SCAN puts the filled d bands of Cu too high, so any transitions from them begin too low, in a true metal by some tenths of an eV.", "The lowest plasmon is taken as the first energy at which ε₁ rises through zero with an ε₂ under 2, or under 5 if that zero is sharp. The strongest peak of energy loss can lie far higher. Over 8 eV ε₁ often grazes zero, so the plasmon can be many eV wide, and another zero could have counted. Its energy hasn't been tested against measurement."], "structure": {"cell": {"a": 7.068}, "sites": [["Y", "4a", 0, 0, 0], ["Cu", "16e", 0.624, 0.624, 0.624], ["Au", "4c", 0.25, 0.25, 0.25]], "relaxed_in": "r²SCAN", "starting_structure": "a calculated one from the Open Quantum Materials Database"}, "values": {"unscreened_plasma_energy_of_free_electrons_eV": 3.69, "lowest_plasmon_eV": 10.07, "interband_onset_eV": null, "reflectance_percent": {"450 nm": 54, "550 nm": 53, "633 nm": 41, "650 nm": 40}, "permittivity_at_633_nm": {"ε1": 6.9, "ε2": 13}, "dip_in_reflectance": {"wavelength_nm": 670, "reflectance_percent": 39}, "interband_ε2": {"0.5 eV": 152, "0.75 eV": 53, "1 eV": 18, "1.25 eV": 6.9, "1.5 eV": 6.5, "2 eV": 14, "3 eV": 12, "5 eV": 8.7}, "colour_CIELAB": {"L*": 77, "a*": -8, "b*": -3, "C*": 9}, "sunlight_absorbed_by_an_opaque_piece_percent": 39, "daylight_through_a_10_nm_film_percent": 23, "absorption_of_a_small_sphere_in_water_um2_per_um3": {"400 to 700 nm": 16, "700 to 1350 nm": 9.5}, "mean_interband_ε2_from_800_to_2500_nm": 35}, "ground_state": {"method": "r²SCAN", "program": "dft", "energy_above_hull_meV_per_atom": 0, "magnetic_order": "none"}, "notes_on_the_results": {"notes": ["The mean ε₁ first rises through zero at 1.61 eV, but with an ε₂ of 8.9 that is too damped to count as a plasmon. The lowest zero that is sharp, or has little loss, is the plasmon at 10.07 eV.", "Up to 8 eV, the mean ε₂ of the transitions between bands has local peaks of 23 at 2.3 eV, 9.9 at 4.1 eV and 8.8 at 5.1 eV. It is already over 1 at 0.3 eV, the lowest energy that is looked at, so no onset is given. A clear window, in which it stays under 1 just above the plasmon, is looked for only where the plasmon lies under 5 eV.", "Between 0.5 and 5 eV, a small sphere of it in water absorbs with its most prominent peak at 1.49 eV, where its cross-section for each volume is 23 μm² per μm³ and ε is −4.2 + 6.7i. By 5 eV that cross-section has risen further, to 53. The sphere's plasmon needs ε₁ near −3.5 and a small ε₂."]}, "run_times": {"this_property": ["r²SCAN single point with independent-particle optics (6 atoms, 9×9×9 k-mesh, 33 empty bands): 15 min on 4 vCPUs (AMD EPYC)."]}}